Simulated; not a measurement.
{"formula": "LiAgBr2", "space_group": "P3m1", "property": "relaxed structure and formation energy", "method": {"name": "r²SCAN+rVV10", "program": "dft"}, "notes": ["A learned potential took the relaxation's first steps, and DFT finished it. No distortion of lower symmetry was looked for, except any that an order of spins or orbitals brings, so the crystal may be unstable against one.", "The hull is built from a list of measured and predicted phases of these elements, in the same method. Most of those were relaxed by a learned potential and then loosely by DFT, which in a few left the potential's cell as it was.", "In our tests the cohesive energies of 22 transition metals missed by 0.4 eV per atom on average, and a compound carries its elements' errors in proportion.", "A label such as Br1 counts that element's sites, in the structure's order.", "The formation energy is relative to bcc Li, fcc Ag and solid Br₂.", "r²SCAN+rVV10 puts Cu's and Ag's filled d levels too high, so such a compound's gap is typically 1 to 2 eV too narrow, and can close."], "values": {"formation_energy_eV_per_atom": -1.036, "energy_above_hull_meV_per_atom": 50, "cohesive_energy_eV_per_atom": 2.97, "band_gap_eV": 2.53, "gap_is_direct": true, "least_direct_gap_eV": 2.53, "density_g_per_cm3": 4.22, "volume_Å3_per_atom": 26.99, "magnetic_order": "none", "dimensions_of_bonding": 3, "is_polar": true, "nearest_neighbours_Å": {"Li–Br": 2.51, "Ag–Br": 2.65}, "neighbours": {"Li": "4 Br (1 at 2.51 and 3 at 2.54 Å) [LiBr₄ tetrahedron, angles 106 to 112°]", "Ag": "4 Br (1 at 2.65 and 3 at 2.69 Å) [AgBr₄ tetrahedron, angles 103 to 115°]", "Br1": "1 Li at 2.51 Å and 3 Ag at 2.69 Å", "Br2": "3 Li at 2.54 Å and 1 Ag at 2.65 Å"}, "lowest_mixture_of_other_formulas": [{"formula": "AgBr", "space_group": "Fm-3m", "share_of_atoms": 0.5, "formation_energy_eV_per_atom": -0.436, "structure_is_from": "the Materials Project"}, {"formula": "LiBr", "space_group": "Fm-3m", "share_of_atoms": 0.5, "formation_energy_eV_per_atom": -1.736, "structure_is_from": "the Materials Project"}], "energy_above_that_mixture_meV_per_atom": 50}, "structure": {"cell": {"a": 4.219, "c": 7.006}, "sites": [["Li", "1a", 0, 0, 0], ["Ag", "1b", "1/3", "2/3", 0.4797], ["Br", "1a", 0, 0, 0.6419], ["Br", "1b", "1/3", "2/3", 0.102]], "relaxed_in": "r²SCAN+rVV10", "before_relaxation": {"source": "a calculated one from the Open Quantum Materials Database", "space_group": "P3m1", "cell": {"a": 4.325, "c": 7.014}, "sites": [["Li", "1a", 0, 0, 0], ["Ag", "1b", "1/3", "2/3", 0.4839], ["Br", "1a", 0, 0, 0.635], ["Br", "1b", "1/3", "2/3", 0.0998]]}}, "notes_on_the_results": {"notes": ["Through its 4 Br, Li shares corners with 6 Li (Li–Br–Li 112°) and 6 Ag. Through its 4 Br, Ag shares corners with 6 Li and 6 Ag (Ag–Br–Ag 103°).", "Another structure of this formula, one from Alexandria in space group I-42d, lies 5 meV per atom below the crystal, which counts as a tie, and has nearly the same volume.", "No moments survive from a start with parallel spins.", "The band gap is direct, at Γ."], "on_the_method": {"known_error": "On compounds with a large volume per atom in our tests, it missed measured formation enthalpies by 0.06 eV per atom and volumes by 1.7% on average. Its competing phases and elements may have used any of our builds. Put on one zero, their energies agreed within 0.13 meV per atom in nine of ten, but about one magnetic run in fifty ended in another state."}}, "run_times": {"relaxation_and_ground_state": ["The learned potential PET-MAD, first guess at the structure, which DFT may not use (4 atoms): 8 s on 4 vCPUs (Intel Xeon).", "r²SCAN+rVV10 single point, 2 runs (4 atoms): 10 s (108 k-points, spin-polarised) and 10 s (450 k-points) on 4 vCPUs (Intel Xeon).", "r²SCAN+rVV10 relaxation (4 atoms, 108 k-points, 5 steps): 13 s on 4 vCPUs (Intel Xeon).", "r²SCAN+rVV10 single point with band energies, 2 runs (4 atoms, 144 k-points): 7 s (bands at 3 k-points) and 11 s (bands at 69 k-points) on 4 vCPUs (Intel Xeon).", "Together these used 3.9 vCPU-minutes."]}}